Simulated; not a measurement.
{"formula": "Rh2MoO6", "space_group": "P4_2/mnm", "property": "electric field gradients and quadrupole couplings", "method": {"name": "r²SCAN", "program": "dft", "known_error": "In our tests on 74 crystals, 83 quadrupole couplings of various elements lay typically 10% from the measured ones, and within 25% four times in five, though small ones can be far off."}, "notes": ["The gradients are for atoms at rest. Vzz is the tensor's principal value of largest size. A coupling is the size of eQVzz/h, for the isotope's tabulated quadrupole moment Q (Stone, IAEA, INDC(NDS)-0833, 2021). A site's number counts its element's sites in the structure's order."], "caution": "Some of these results are doubtful; see the notes after them.", "structure": {"cell": {"a": 4.61, "c": 9.07}, "sites": [["Rh", "4e", 0, 0, 0.3314], ["Mo", "2a", 0, 0, 0], ["O", "4f", 0.3019, 0.3019, 0], ["O", "8j", 0.3033, 0.3033, 0.3435]], "relaxed_in": "r²SCAN", "starting_structure": "a measured one from the Crystallography Open Database"}, "values": {"sites": {"Rh": {"Vzz_1e21_V_per_m2": 3.01, "asymmetry": 0.85}, "Mo": {"Vzz_1e21_V_per_m2": 1.77, "asymmetry": 0.67, "isotope": "95Mo", "quadrupole_coupling_size_MHz": 0.943, "highest_NQR_line_MHz": 0.264}, "O1": {"Vzz_1e21_V_per_m2": -10.4, "asymmetry": 0.11, "Vzz_axis": "at right angles to c", "isotope": "17O", "quadrupole_coupling_size_MHz": 6.44, "highest_NQR_line_MHz": 1.93}, "O2": {"Vzz_1e21_V_per_m2": 7.27, "asymmetry": 0.96, "Vzz_axis": "at 74° to its shortest bond (to Mo)", "isotope": "17O", "quadrupole_coupling_size_MHz": 4.5, "highest_NQR_line_MHz": 1.2}}}, "ground_state": {"method": "r²SCAN", "program": "dft", "energy_above_hull_meV_per_atom": 0, "magnetic_order": "none"}, "notes_on_the_results": {"notes": ["By Löwdin's projections, O1's p orbital along the axis of Vzz holds 1.78 electrons, and the two across it 1.55 each on average; O2's p orbital along the axis of Vzz holds 1.52 electrons, and the two across it 1.67 each on average. These counts move charge from anions to cations, so they compare only between sites with like neighbours, and to about 0.03 electron. In our tests such counts followed large changes of a gradient, but not always those of about 10%.", "At Rh and Mo, a coarser mesh of k-points may change the gradient by up to a quarter, or by 0.04 × 10²¹ V/m² where it is small.", "Where the asymmetry is near 1, Vzz's sign and axis say little."]}, "run_times": {"this_property": ["r²SCAN single point with electric field gradients (18 atoms, 968 k-points): 8 s on 16 vCPUs (AMD EPYC).", "r²SCAN single point with electric field gradients (18 atoms, 486 k-points): 17 s on 4 vCPUs (AMD EPYC).", "r²SCAN single point (18 atoms, 486 k-points): 28 s on 4 vCPUs (AMD EPYC).", "Together these used 5.1 vCPU-minutes."]}}